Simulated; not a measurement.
{"formula": "TaNbC", "space_group": "P3m1", "property": "Bader charges", "method": {"name": "r²SCAN, with Bader's analysis of the density", "program": "our DFT code", "known_error": "In our tests on over 100 crystals, our DFT code's and VASP's mean charges of an element differed by 0.01 e in the median, and by about 0.3 e at most, in perchlorates, where our DFT code's match a calculation with all the electrons."}, "notes": ["A Bader charge is not an oxidation state: in a salt it's usually smaller, and in an alloy it also counts how the atoms share the space.", "Our own script averages the atoms' charges, and gives any maximum of the density on a bond between two like atoms of a non-metal or metalloid to those atoms.", "Electrons between the atoms, as in an electride, count as an atom's unless the density has a maximum there.", "The values leave out spin–orbit coupling."], "structure": {"cell": {"a": 3.121, "c": 4.964}, "sites": [["Ta", "1a", 0, 0, 0], ["Nb", "1b", "1/3", "2/3", 0.4962], ["C", "1c", "2/3", "1/3", 0.7512]], "relaxed_in": "r²SCAN", "starting_structure": "a calculated one from the Alexandria database"}, "values": {"mean_charges_e": {"Ta": 0.93, "Nb": 1.01, "C": -1.94}, "mean_basin_volumes_Å3": {"Ta": 15.8, "Nb": 14.8, "C": 11.2}}, "ground_state": {"method": "r²SCAN", "program": "our DFT code", "energy_above_hull_meV_per_atom": 3, "magnetic_order": "none"}, "run_times": {"this_property": ["Our DFT code, r²SCAN single point with Bader charges (3 atoms, 6,048 k-points): 24 s on 4 vCPUs (AMD EPYC)."]}}